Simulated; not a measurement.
{"formula": "KTeF5", "space_group": "Pbcm", "property": "Bader charges", "method": {"name": "r²SCAN, with Bader's analysis of the density", "program": "our DFT code", "known_error": "In our tests on over 100 crystals, our DFT code's and VASP's mean charges of an element differed by 0.01 e in the median, and by about 0.3 e at most, in perchlorates, where our DFT code's match a calculation with all the electrons."}, "notes": ["A Bader charge is not an oxidation state: in a salt it's usually smaller, and in an alloy it also counts how the atoms share the space.", "Our own script averages the atoms' charges, and gives any maximum of the density on a bond between two like atoms of a non-metal or metalloid to those atoms.", "The values leave out spin–orbit coupling.", "The remaining notes are on the crystal's structure and ground state.", "The gap of a halide in r²SCAN is typically 25 to 35% too narrow, by our tests."], "structure": {"cell": {"a": 4.665, "b": 9.184, "c": 11.32}, "sites": [["K", "4c", 0.0071, 0.25, 0], ["Te", "4d", 0.3809, 0.0609, 0.25], ["F", "4d", 0.0968, 0.2089, 0.25], ["F", "8e", 0.1161, 0.512, 0.6268], ["F", "8e", 0.4717, 0.693, 0.1259]], "relaxed_in": "r²SCAN", "starting_structure": "a measured one from the Crystallography Open Database"}, "values": {"mean_charges_e": {"K": 0.92, "Te": 2.76, "F": -0.74}, "mean_basin_volumes_Å3": {"K": 18.8, "Te": 18.2, "F": 16.0}}, "ground_state": {"method": "r²SCAN", "program": "our DFT code", "energy_above_hull_meV_per_atom": 0, "magnetic_order": "none"}, "notes_on_the_results": {"notes": ["The basins leave out 4% of the cell, where the density is under 0.001 electrons per bohr³."]}, "run_times": {"this_property": ["Our DFT code, r²SCAN single point with Bader charges (28 atoms, 84 k-points): 16 s on 16 vCPUs (AMD EPYC)."]}}